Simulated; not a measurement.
{"formula": "C28H22Br4O4", "space_group": "P-1", "property": "spin–orbit splittings at the band edges", "method": {"name": "r²SCAN with spin–orbit coupling", "program": "dft", "known_error": "In our tests on 11 semiconductors with no atom heavier than tellurium, r²SCAN's split-off energies were typically 5% under the measured ones (in Carrier and Wei, arXiv:cond-mat/0403409), while its gaps are usually too narrow, and its spin splittings have had only one test against measurement (Sakano et al., arXiv:1205.3005)."}, "notes": ["The bands, and so the gap, were made self-consistent with spin–orbit coupling, with no atom moved.", "The crystal has an inversion, which with time reversal keeps every level twofold, so no band's spins are split.", "Coordinates of k are in the reciprocal axes of the conventional cell."], "caution": "The crystal's structure or ground state is in some doubt; see the notes after the results.", "structure": {"cell": {"a": 7.679, "b": 8.138, "c": 10.13, "alpha": 75.14, "beta": 75.26, "gamma": 84.37}, "sites": [["C", "2i", 0.0302, 0.0128, 0.0568], ["C", "2i", 0.0596, 0.1798, 0.0674], ["C", "2i", 0.063, 0.8733, 0.1682], ["C", "2i", 0.114, 0.2077, 0.1772], ["C", "2i", 0.1197, 0.893, 0.2798], ["C", "2i", 0.1354, 0.3813, 0.1926], ["C", "2i", 0.1478, 0.7464, 0.3964], ["C", "2i", 0.149, 0.064, 0.2886], ["C", "2i", 0.3444, 0.9363, 0.711], ["C", "2i", 0.3791, 0.0987, 0.7206], ["C", "2i", 0.3826, 0.8004, 0.819], ["C", "2i", 0.4421, 0.8221, 0.9303], ["C", "2i", 0.441, 0.1225, 0.8307], ["C", "2i", 0.4706, 0.9861, 0.9405], ["H", "2i", 0.036, 0.2895, 0.9864], ["H", "2i", 0.0404, 0.7451, 0.1656], ["H", "2i", 0.0281, 0.4102, 0.279], ["H", "2i", 0.0492, 0.7554, 0.4937], ["H", "2i", 0.1323, 0.6259, 0.3728], ["H", "2i", 0.1287, 0.4767, 0.0962], ["H", "2i", 0.2629, 0.3897, 0.2192], ["H", "2i", 0.2804, 0.7468, 0.4175], ["H", "2i", 0.2579, 0.9945, 0.5335], ["H", "2i", 0.4667, 0.7098, 0.0086], ["H", "2i", 0.4668, 0.2509, 0.83], ["O", "2i", 0.202, 0.0916, 0.3874], ["O", "2i", 0.2794, 0.9003, 0.6136], ["Br", "2i", 0.3397, 0.2908, 0.5785], ["Br", "2i", 0.3499, 0.5783, 0.8048]], "relaxed_in": "r²SCAN+rVV10", "starting_structure": "a measured one from the Crystallography Open Database"}, "values": {"r²SCAN_gap_without_the_coupling_eV": 0.9, "r²SCAN_gap_with_the_coupling_eV": 0.9, "valence_top_at": "zone-boundary point k = (0.5, 0, 0.5)", "conduction_bottom_at": "zone-boundary point k = (0.5, 0, 0)", "valence_spin_splitting_meV": 0, "valence_spin_splitting_coefficient_α_eV_Å": 0, "conduction_spin_splitting_meV": 0, "conduction_spin_splitting_coefficient_α_eV_Å": 0}, "ground_state": {"method": "r²SCAN+rVV10", "program": "dft", "energy_above_hull_meV_per_atom": 214, "magnetic_order": "none"}, "notes_on_the_results": {"notes": ["Without the coupling, neither edge is a threefold level that lies clear of the other bands, so no split-off energy is given.", "The remaining notes are on the crystal's structure and ground state.", "In our tests on crystals of molecules, so narrow a gap in r²SCAN+rVV10 was typically 25 to 40% narrower than HSE06's, which may itself be too narrow."]}, "run_times": {"this_property": ["r²SCAN single point, 2 runs (58 atoms): 5 s (18 k-points) and 12 s (75 k-points) on 16 vCPUs (AMD EPYC).", "r²SCAN single point with band energies, 3 runs (58 atoms, 45 k-points): from 16 s (bands at 74 k-points) to 28 s (bands at 181 k-points) on 16 vCPUs (AMD EPYC), summing to 64 s.", "r²SCAN+SOC single point with band energies (58 atoms, 32 k-points, with a search for the band edges over many further k-points): 26 s on 16 vCPUs (AMD EPYC).", "Together these used 29 vCPU-minutes."]}}